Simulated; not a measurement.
{"formula": "Cu3Si", "space_group": "I4/mmm", "property": "surface energy and work function", "of": {"face": "(0 0 1)", "termination": "half a plane of CuSi, with 2 Cu at 1.79 Å beneath it as cut"}, "method": {"name": "r²SCAN on a slab", "program": "dft", "known_error": "In our r²SCAN tests, work functions were 0.2 eV too low on average and up to 0.7 (37 faces of 16 crystals), and five elements' mean surface energies within 21% of measurement; compounds' are untested."}, "notes": ["The surface stress is rough: in our test on one face of a metal, it went from 0.8 to 1.9 N/m with the mesh and the thickness.", "The cut leaves half of one plane on each side, and a face that ends in a whole plane can have very different values.", "The cut breaks 46.4 Cu–Si (2.54 Å) and 31.0 Cu–Cu (2.54 Å) bonds per nm², for the two new faces together.", "The slab is bare and stoichiometric. A learned potential (PET-OMat) chose its cut and starting positions, from which r²SCAN relaxed it. A reconstruction may have been missed, and no other thickness was tried."], "caution": "The crystal's structure or ground state is in some doubt; see the notes after the results.", "structure": {"cell": {"a": 3.594, "c": 7.176}, "sites": [["Cu", "2a", 0, 0, 0], ["Cu", "4d", 0, 0.5, 0.25], ["Si", "2b", 0, 0, 0.5]], "relaxed_in": "r²SCAN", "starting_structure": "a calculated one from the Alexandria database", "slab": {"atoms": 32, "thickness_A": 14.4, "surface_cell": {"a": 5.08, "b": 5.08, "gamma": 90.0}}}, "values": {"surface_energy_J_per_m2": 1.66, "work_function_eV": 4.52, "tensile_surface_stress_averaged_over_directions_N_per_m": 1.0, "outer_atoms_move_out_from_slab_middle_A": {"Si": -0.32, "Cu": -0.16}}, "ground_state": {"method": "r²SCAN", "program": "dft", "energy_above_hull_meV_per_atom": 35, "magnetic_order": "none"}, "notes_on_the_results": {"notes": ["Another cut of this face gives 1.63 J/m², as the mean of its two sides.", "The remaining notes are on the crystal's structure and ground state.", "Another structure of this formula, one built by analogy in space group Pmmn, lies 22 meV per atom below the crystal."]}, "run_times": {"this_property": ["The learned potential PET-OMat, first guess at the structure, which DFT may not use (4 atoms): 14 s on 4 vCPUs (AMD EPYC).", "The learned potential PET-OMat, screening and relaxations of candidate slabs, 3 runs (at most 112 atoms): from 25 s (1 face) to 1.8 min (13 faces) on 16 vCPUs (AMD EPYC), summing to 2.9 min.", "r²SCAN relaxation in a fixed cell, 5 runs (cell with vacuum, 4 steps): from 16 s (16 atoms, 121 k-points) to 69 s (40 atoms, 54 k-points) on 16 vCPUs (AMD EPYC), summing to 3.1 min.", "r²SCAN single point, 6 runs: from 25 s (8 atoms, 2,299 k-points) to 91 s (40 atoms, 117 k-points, cell with vacuum) on 16 vCPUs (AMD EPYC), summing to 4.5 min.", "r²SCAN single point, 4 runs: from 42 s (4 atoms, 4,864 k-points) to 71 s (4 atoms, 4,576 k-points) on 4 vCPUs (AMD EPYC), summing to 3.8 min.", "Together these used 3.1 vCPU-hours.", "These runs were for 5 cuts of its faces together."]}}